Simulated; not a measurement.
{"formula": "Ge5Si11", "space_group": "P1", "property": "relaxed structure and formation energy", "method": {"name": "r²SCAN", "program": "dft", "known_error": "On alloys and other crystals with few anions or none in our tests, it missed measured formation enthalpies by 0.05 eV per atom and volumes by 1.5% on average."}, "notes": ["A learned potential took the relaxation's first steps, and DFT finished it. No distortion of lower symmetry was looked for, except any that an order of spins or orbitals brings, so the crystal may be unstable against one.", "The hull is built from a list of measured and predicted phases of these elements, in the same method. Most of those were relaxed by a learned potential and then loosely by DFT, which in a few left the potential's cell as it was.", "A label such as Ge1 counts that element's sites, in the structure's order.", "The formation energy is relative to diamond Ge and diamond Si.", "Our list of phases has no other structure of this formula, so none was compared."], "values": {"formation_energy_eV_per_atom": 0.007, "energy_above_hull_meV_per_atom": 7, "cohesive_energy_eV_per_atom": 4.41, "band_gap_eV": 0.74, "gap_is_direct": false, "least_direct_gap_eV": 1.07, "density_g_per_cm3": 3.34, "volume_Å3_per_atom": 20.88, "magnetic_order": "none", "dimensions_of_bonding": 3, "is_polar": true, "nearest_neighbours_Å": {"Si–Si": 2.35, "Ge–Si": 2.39}, "neighbours": {"Ge1 and Ge2": "4 Si at 2.40 to 2.41 Å [tetrahedron]", "Ge3, Ge4, Ge6, Ge9 and Ge10": "3 Si at 2.39 to 2.41 Å and 1 Ge at 2.44 to 2.45 Å", "Ge5 and Ge8": "2 Si at 2.39 to 2.40 Å and 2 Ge at 2.44 to 2.45 Å", "Ge7": "1 Si at 2.39 Å and 3 Ge at 2.44 Å", "Si1, Si4, Si9, Si11 and Si18": "4 Si at 2.36 to 2.38 Å [tetrahedron]", "Si2, Si3, Si6, Si7, Si10, Si12, Si13, Si15 and Si17": "3 Si at 2.35 to 2.37 Å and 1 Ge at 2.39 to 2.41 Å", "Si5, Si14, Si16, Si20 and Si22": "2 Si at 2.35 to 2.36 Å and 2 Ge at 2.39 to 2.41 Å", "Si8, Si19 and Si21": "1 Si at 2.35 to 2.36 Å and 3 Ge at 2.39 to 2.40 Å"}, "lowest_mixture_of_other_formulas": [{"formula": "Si", "share_of_atoms": 0.688}, {"formula": "Ge", "share_of_atoms": 0.312}], "energy_above_that_mixture_meV_per_atom": 7}, "structure": {"cell": {"a": 6.746, "b": 10.302, "c": 10.305, "alpha": 81.78, "beta": 83.75, "gamma": 70.9}, "sites": [["Ge", "1a", 0, 0, 0], ["Ge", "1a", 0.0013, 0.2508, 0.2503], ["Ge", "1a", 0.0026, 0.8747, 0.3742], ["Ge", "1a", 0.3691, 0.6746, 0.7389], ["Ge", "1a", 0.3714, 0.4253, 0.4813], ["Ge", "1a", 0.3717, 0.0438, 0.6137], ["Ge", "1a", 0.4945, 0.4347, 0.6925], ["Ge", "1a", 0.5025, 0.1852, 0.4357], ["Ge", "1a", 0.8722, 0.7317, 0.5514], ["Ge", "1a", 0.8784, 0.3563, 0.674], ["Si", "1a", 0.0007, 0.6251, 0.1265], ["Si", "1a", 0.0001, 0.375, 0.8795], ["Si", "1a", 0.3711, 0.2931, 0.8657], ["Si", "1a", 0.3738, 0.547, 0.1104], ["Si", "1a", 0.3794, 0.17, 0.2313], ["Si", "1a", 0.3799, 0.7965, 0.3585], ["Si", "1a", 0.379, 0.9191, 0.9877], ["Si", "1a", 0.4966, 0.8105, 0.5621], ["Si", "1a", 0.4995, 0.3132, 0.0637], ["Si", "1a", 0.4984, 0.0608, 0.8183], ["Si", "1a", 0.5018, 0.9369, 0.1881], ["Si", "1a", 0.5021, 0.5654, 0.3095], ["Si", "1a", 0.5016, 0.6868, 0.9424], ["Si", "1a", 0.8707, 0.2367, 0.0467], ["Si", "1a", 0.8691, 0.9836, 0.7972], ["Si", "1a", 0.8729, 0.8577, 0.1716], ["Si", "1a", 0.8733, 0.4874, 0.2967], ["Si", "1a", 0.874, 0.608, 0.9262], ["Si", "1a", 0.8781, 0.1089, 0.424], ["Si", "1a", 0.992, 0.7503, 0.7565], ["Si", "1a", 0.9959, 0.499, 0.4985], ["Si", "1a", 0.9955, 0.1208, 0.627]], "relaxed_in": "r²SCAN", "before_relaxation": {"source": "a calculated one from the Open Quantum Materials Database", "space_group": "P1", "cell": {"a": 6.784, "b": 10.361, "c": 10.363, "alpha": 81.78, "beta": 83.74, "gamma": 70.9}, "sites": [["Ge", "1a", 0, 0, 0], ["Ge", "1a", 0, 0.2515, 0.2505], ["Ge", "1a", 0.0026, 0.8756, 0.3735], ["Ge", "1a", 0.3703, 0.6763, 0.7385], ["Ge", "1a", 0.3711, 0.4262, 0.481], ["Ge", "1a", 0.3718, 0.0443, 0.6141], ["Ge", "1a", 0.4958, 0.4352, 0.6929], ["Ge", "1a", 0.5023, 0.1856, 0.4349], ["Ge", "1a", 0.8725, 0.7324, 0.5512], ["Ge", "1a", 0.8811, 0.3568, 0.6739], ["Si", "1a", 0.0002, 0.625, 0.1262], ["Si", "1a", 0.0013, 0.376, 0.8799], ["Si", "1a", 0.3716, 0.2934, 0.8661], ["Si", "1a", 0.3735, 0.5474, 0.1105], ["Si", "1a", 0.3791, 0.1699, 0.2304], ["Si", "1a", 0.3801, 0.7966, 0.358], ["Si", "1a", 0.3805, 0.92, 0.9872], ["Si", "1a", 0.497, 0.8116, 0.5608], ["Si", "1a", 0.4988, 0.3137, 0.0636], ["Si", "1a", 0.5004, 0.0616, 0.8183], ["Si", "1a", 0.5004, 0.937, 0.188], ["Si", "1a", 0.5018, 0.5661, 0.3091], ["Si", "1a", 0.5023, 0.6876, 0.9429], ["Si", "1a", 0.8695, 0.2378, 0.0462], ["Si", "1a", 0.8702, 0.9843, 0.7963], ["Si", "1a", 0.8708, 0.8573, 0.1715], ["Si", "1a", 0.8722, 0.4884, 0.2966], ["Si", "1a", 0.8744, 0.6091, 0.9255], ["Si", "1a", 0.878, 0.1095, 0.4248], ["Si", "1a", 0.9927, 0.7514, 0.7563], ["Si", "1a", 0.9954, 0.5002, 0.4975], ["Si", "1a", 0.9958, 0.1214, 0.627]]}}, "notes_on_the_results": {"notes": ["No moments survive from a start with parallel spins.", "The band gap is indirect, from Γ to a point near k = (−0.19, 0.22, 0.41). The least direct gap lies at a point near k = (0.35, 0.19, −0.21). Here k is in the reciprocal axes of the conventional cell.", "At its size, the gap in r²SCAN is typically 20 to 40% too narrow, by our tests, and can be under half the real one."]}, "run_times": {"relaxation_and_ground_state": ["The learned potential PET-MAD, first guess at the structure, which DFT may not use (32 atoms): 17 s on 4 vCPUs (AMD EPYC).", "r²SCAN single point, 2 runs (32 atoms): 36 s (72 k-points) and 42 s (18 k-points, spin-polarised) on 16 vCPUs (AMD EPYC).", "r²SCAN relaxation (32 atoms, 32 k-points, 4 steps): 84 s on 16 vCPUs (AMD EPYC).", "r²SCAN single point with band energies, 3 runs (32 atoms, 40 k-points): from 48 s (bands at 30 k-points) to 1.8 min (bands at 129 k-points) on 16 vCPUs (AMD EPYC), summing to 3.9 min.", "Together these used 1.8 vCPU-hours."]}}